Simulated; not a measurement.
{"formula": "C10H10Cl2O3", "space_group": "P2_1", "property": "effective masses", "method": {"name": "r²SCAN+rVV10 without spin–orbit coupling or phonons, as the bare bands' conductivity masses, averaged over each edge's carriers at 300 K", "program": "The DFT code and BoltzTraP2 26.3.1"}, "notes": ["A carrier's mass is the harmonic mean over directions.", "The distance to the next band is the least at one k-point, among the states within 0.1 eV of the edge.", "Coordinates of k are in the reciprocal axes of the conventional cell.", "The remaining notes are on the crystal's structure and ground state.", "In a crystal of molecules, the gap in r²SCAN+rVV10 was typically 35 to 45% narrower than by G₀W₀ in our tests."], "values": {"electron_mass_mₑ": 3.6, "electron_masses_by_direction_mₑ": {"at 4° from c": 2.1, "along b": 3.2, "at 4° from the normal to the bc plane": 32}, "electron_density_of_states_mass_mₑ": 4.3, "effective_density_of_conduction_states_at_300_K_per_cm3": 2.2e+20, "conduction_bottom_at": "zone-boundary point k = (0, 0, 0.5)", "distance_to_the_next_conduction_band_eV": 0.07, "hole_mass_mₑ": 4.9, "hole_masses_by_direction_mₑ": {"along b": 2.7, "at 2° from a": 4.6, "at 2° from the normal to the ab plane": 38}, "hole_density_of_states_mass_mₑ": 5.9, "effective_density_of_valence_states_at_300_K_per_cm3": 3.6e+20, "valence_top_at": "zone-boundary point k = (0.5, 0, 0)", "distance_to_the_next_valence_band_eV": 0.0}, "structure": {"cell": {"a": 7.701, "b": 8.702, "c": 7.964, "beta": 110.52}, "sites": [["C", "2a", 0.0012, 0, 0.2892], ["C", "2a", 0.0862, 0.5861, 0.5967], ["C", "2a", 0.2007, 0.048, 0.3236], ["C", "2a", 0.2445, 0.0656, 0.1536], ["C", "2a", 0.2472, 0.9426, 0.0412], ["C", "2a", 0.2853, 0.5444, 0.6267], ["C", "2a", 0.2855, 0.2097, 0.0985], ["C", "2a", 0.2902, 0.9599, 0.8868], ["C", "2a", 0.3365, 0.1041, 0.8419], ["C", "2a", 0.334, 0.2297, 0.9478], ["H", "2a", 0.0053, 0.3771, 0.6858], ["H", "2a", 0.086, 0.5183, 0.851], ["H", "2a", 0.221, 0.1602, 0.3886], ["H", "2a", 0.2938, 0.4197, 0.6111], ["H", "2a", 0.2885, 0.8614, 0.8032], ["H", "2a", 0.3168, 0.7226, 0.4849], ["H", "2a", 0.3727, 0.118, 0.7233], ["H", "2a", 0.3696, 0.3433, 0.9156], ["H", "2a", 0.3662, 0.571, 0.7683], ["H", "2a", 0.4431, 0.9906, 0.4901], ["O", "2a", 0.0088, 0.6868, 0.4917], ["O", "2a", 0.3219, 0.9412, 0.4467], ["O", "2a", 0.3593, 0.6162, 0.5091], ["Cl", "2a", 0.1965, 0.7583, 0.0939], ["Cl", "2a", 0.2749, 0.3751, 0.2177]], "relaxed_in": "r²SCAN+rVV10", "starting_structure": "a measured one from the Crystallography Open Database"}, "ground_state": {"method": "r²SCAN+rVV10", "program": "dft", "energy_above_hull_meV_per_atom": 249, "magnetic_order": "none"}, "notes_on_the_results": {"notes": ["The remaining notes are on the crystal's structure and ground state.", "Its volume ends 5% smaller than in the measured structure from which it began. The calculation leaves out thermal and zero-point expansion."], "on_the_method": {"known_error": "We have no test on crystals of molecules or on bands as narrow as its electrons' and holes', whose masses depend strongly on the functional, and whose real carriers often hop as small polarons."}}, "run_times": {"this_property": ["r²SCAN+rVV10 single point with band energies, 5 runs (50 atoms, 3×3×3 k-mesh): from 18 s (bands at 40 k-points) to 95 s (bands at 320 k-points) on 16 vCPUs, summing to 4.4 min.", "BoltzTraP2, band interpolation and Boltzmann transport (50 atoms, 12 bands, 436 irreducible k-points): 6 s on 4 vCPUs (AMD EPYC).", "Together these used 70 vCPU-minutes."]}}